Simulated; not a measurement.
{"formula": "RbY(SeO4)2", "space_group": "P-3m1", "property": "band gap", "method": {"name": "HSE06, without phonons or spin–orbit coupling, but for the values that name the coupling", "program": "dft"}, "caution": "The crystal's structure or ground state is in some doubt; see the notes after the results.", "structure": {"cell": {"a": 5.67, "c": 8.031}, "sites": [["Rb", "1a", 0, 0, 0], ["Y", "1b", 0, 0, 0.5], ["Se", "2d", "1/3", "2/3", 0.2532], ["O", "2d", "1/3", "2/3", 0.0527], ["O", "6i", 0.1766, 0.8234, 0.3265]], "relaxed_in": "r²SCAN", "starting_structure": "a calculated one, made by putting other elements into a structure from the Materials Project or the Crystallography Open Database and relaxing it with the learned potential PET-OMat"}, "values": {"band_gap_eV": 6.08, "gap_type": "indirect", "valence_top_at": "K", "conduction_bottom_at": "Γ", "least_direct_gap_eV": 6.15, "least_direct_gap_at": "Γ", "band_gap_with_spin_orbit_eV": 6.08}, "ground_state": {"method": "r²SCAN", "program": "dft", "energy_above_hull_meV_per_atom": 22, "band_gap_eV": 4.8, "magnetic_order": "none"}, "notes_on_the_results": {"notes": ["Spin–orbit coupling doesn't change the gap in r²SCAN on this structure, and so is taken not to change HSE06's.", "The remaining notes are on the crystal's structure and ground state.", "The crystal lies 22 meV per atom above another structure of this formula, one built by analogy with a form of RbLuS₂O₈, in space group P2/c."], "on_the_method": {"known_error": "In our tests on 19 crystals other than halides to which it gave over 6 eV, HSE06 missed the measured gap, mostly an edge of absorption, by 0.65 eV on average, and was usually too narrow."}}, "run_times": {"this_property": ["HSE06 single point with band energies (12 atoms, 36 k-points, bands at 4 k-points): 29 s on 16 vCPUs (Intel Xeon).", "r²SCAN+SOC single point with band energies (12 atoms, 48 k-points, with a search for the band edges over many further k-points): 9 s on 16 vCPUs (Intel Xeon).", "Together these used 10 vCPU-minutes.", "Of these, the runs added for a study of the band edges with spin–orbit coupling (methods run: r²SCAN+SOC) used 2.4 vCPU-minutes.", "A calculation may also rest on runs that weren't added for it."]}}